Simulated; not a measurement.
{"material": "Si₀.₇₅Ge₀.₂₅/Si₀.₁₂₅Ge₀.₈₇₅ on Si₀.₇₅Ge₀.₂₅(001)", "family": "junctions of silicon, germanium and tin", "design": {"substrate": "Si0.75Ge0.25", "face": "001", "first": "Si0.75Ge0.25", "second": "Si0.125Ge0.875"}, "junction": "Si₀.₇₅Ge₀.₂₅/Si₀.₁₂₅Ge₀.₈₇₅ on Si₀.₇₅Ge₀.₂₅(001)", "substrate": "Si0.75Ge0.25", "face": "001", "method": "VASP. Each layer is strained to the substrate's lattice and relaxed in r²SCAN+rVV10. Its band edges are HSE06's, plus the shift that spin–orbit coupling gives the valence edge in r²SCAN. A superlattice of the two, relaxed in r²SCAN, lines them up. An alloy's conduction edge is the centre of its lowest unfolded valley. Its valence edge comes from the centre of its cell's three top levels, split again by the standard three-band formula, with its parents' calculated splitting under this strain and the cell's own strength of spin–orbit coupling.", "check_against_measurements": {"summary": "Against 19 measured junctions on (001), the barrier for holes missed by 0.10 eV on average, which passed narrowly. Most were measured by only one laboratory each, 17 have pure silicon as one side, and only three differ in tin, by up to 10%. The four barriers for electrons all join silicon to alloys with at most 35% germanium, so those in germanium-rich or tin alloys are unchecked, as are junctions of germanium with its tin alloys, the (110) face and the gaps.", "properties": {"barrier for holes": {"bar": "met", "least_change_taken_as_resolved": "0.2 eV"}, "barrier for electrons": {"bar": "missed, with only four measured junctions against the six needed, though those were 0.05 eV off on average", "least_change_taken_as_resolved": "0.2 eV"}}}, "limits": "The atoms are at rest and the interfaces abrupt. Each layer is taken as coherent and uniform, whether or not it could be grown so. This method's gaps are mostly too small, by up to about 0.3 eV in cubic III–V compounds, 0.5 in cubic II–VI ones and 0.9 in ZnO, so it can close a narrow gap that is really open. Against the centre of the top levels in cells of 256 atoms, in r²SCAN without spin–orbit coupling, an alloy's valence edge was mostly within 0.04 eV, but up to 0.12 too low in alloys of very unlike anions, whose highest, partly localised level lay up to 0.18 above it. The small cell also mixes the valleys, so the conduction edge can lie 0.3 eV above the cell's lowest level, and is then uncertain by about 0.1.", "definition": "A barrier is the step in energy that a carrier meets in passing from the first layer into the second, as the mean of the superlattice's two interfaces. For electrons it is the second layer's conduction edge less the first's, and for holes the first layer's valence edge less the second's.", "barriers_eV": {"HSE06": {"electrons": 0.285, "holes": -0.602}, "HSE06 with spin–orbit coupling": {"electrons": 0.285, "holes": -0.651}}, "alignment_as_calculated": "of type II, with electrons in the first layer and holes in the second, whose edges lie 0.37 eV apart", "first_layer": {"material": "Si0.75Ge0.25", "cell": "one special quasirandom structure of 32 atoms", "unstrained_a_by_Vegards_law_A": 5.486, "mean_strain_in_plane_percent": 0.0, "strain_along_growth_axis_percent": -0.18, "mean_tensile_stress_in_plane_GPa": 0.2, "mean_bond_lengths_A": {"Ge–Ge": 2.429, "Si–Ge": 2.39, "Si–Si": 2.358}, "band_gap_eV": {"HSE06": 1.059, "HSE06 with spin–orbit coupling": 1.02}, "HSE06_valleys_above_conduction_edge_eV": {"Δ": [0.03, 0.04, 0.0], "X": [0.12, 0.16, 0.09], "L": [0.78, 0.79, 0.78, 0.79], "Γ": [2.09]}, "splitting_of_top_two_valence_bands_from_its_parents_under_this_strain_eV": 0.0, "small_cells_own_highest_level_above_the_valence_edge_eV": 0.005, "structure_before_relaxing": {"cell_A": [[7.758, 0.0, 0.0], [0.0, 7.758, 0.0], [0.0, 0.0, 10.972]], "symbols": ["Si", "Si", "Si", "Ge", "Ge", "Si", "Si", "Si", "Si", "Si", "Si", "Si", "Ge", "Si", "Ge", "Si", "Si", "Si", "Si", "Si", "Ge", "Si", "Si", "Si", "Si", "Ge", "Ge", "Si", "Si", "Ge", "Si", "Si"], "positions_A": [[0.0, 0.0, 0.686], [1.94, 0.0, 2.057], [1.94, 1.94, 3.429], [0.0, 1.94, 4.8], [0.0, 0.0, 6.172], [1.94, 0.0, 7.543], [1.94, 1.94, 8.915], [0.0, 1.94, 10.286], [0.0, 3.879, 0.686], [1.94, 3.879, 2.057], [1.94, 5.819, 3.429], [0.0, 5.819, 4.8], [0.0, 3.879, 6.172], [1.94, 3.879, 7.543], [1.94, 5.819, 8.915], [0.0, 5.819, 10.286], [3.879, 0.0, 0.686], [5.819, 0.0, 2.057], [5.819, 1.94, 3.429], [3.879, 1.94, 4.8], [3.879, 0.0, 6.172], [5.819, 0.0, 7.543], [5.819, 1.94, 8.915], [3.879, 1.94, 10.286], [3.879, 3.879, 0.686], [5.819, 3.879, 2.057], [5.819, 5.819, 3.429], [3.879, 5.819, 4.8], [3.879, 3.879, 6.172], [5.819, 3.879, 7.543], [5.819, 5.819, 8.915], [3.879, 5.819, 10.286]]}, "structure_after_relaxing": {"cell_A": [[7.758, 0.0, 0.0], [0.0, 7.758, 0.0], [0.0, 0.0, 10.953]], "symbols": ["Si", "Si", "Si", "Ge", "Ge", "Si", "Si", "Si", "Si", "Si", "Si", "Si", "Ge", "Si", "Ge", "Si", "Si", "Si", "Si", "Si", "Ge", "Si", "Si", "Si", "Si", "Ge", "Ge", "Si", "Si", "Ge", "Si", "Si"], "positions_A": [[0.004, 0.008, 0.691], [1.947, -0.003, 2.044], [1.967, 1.939, 3.381], [0.002, 1.931, 4.744], [0.004, -0.018, 6.189], [1.944, 0.024, 7.559], [1.944, 1.939, 8.907], [0.011, 1.937, 10.267], [0.024, 3.873, 0.664], [1.943, 3.882, 2.037], [1.944, 5.82, 3.403], [0.031, 5.826, 4.774], [0.025, 3.896, 6.16], [1.967, 3.855, 7.538], [1.947, 5.819, 8.914], [-0.016, 5.822, 10.293], [3.875, 0.003, 0.685], [5.811, 0.023, 2.03], [5.79, 1.919, 3.407], [3.874, 1.955, 4.767], [3.875, 0.006, 6.167], [5.814, -0.003, 7.576], [5.816, 1.92, 8.933], [3.87, 1.933, 10.272], [3.856, 3.877, 0.659], [5.816, 3.854, 2.023], [5.815, 5.84, 3.431], [3.848, 5.802, 4.793], [3.855, 3.872, 6.14], [5.789, 3.883, 7.554], [5.812, 5.839, 8.94], [3.896, 5.826, 10.298]]}}, "second_layer": {"material": "Si0.125Ge0.875", "cell": "one special quasirandom structure of 32 atoms", "unstrained_a_by_Vegards_law_A": 5.623, "mean_strain_in_plane_percent": -2.44, "strain_along_growth_axis_percent": 1.7, "mean_tensile_stress_in_plane_GPa": -3.8, "mean_bond_lengths_A": {"Ge–Ge": 2.419, "Si–Ge": 2.382, "Si–Si": 2.347}, "band_gap_eV": {"HSE06": 0.742, "HSE06 with spin–orbit coupling": 0.654}, "HSE06_valleys_above_conduction_edge_eV": {"Δ": [0.0, 0.0, 0.38], "L": [0.17, 0.15, 0.17, 0.17], "X": [0.18, 0.17, 0.5], "Γ": [0.74]}, "splitting_of_top_two_valence_bands_from_its_parents_under_this_strain_eV": 0.129, "small_cells_own_highest_level_above_the_valence_edge_eV": -0.002, "structure_before_relaxing": {"cell_A": [[7.758, 0.0, 0.0], [0.0, 7.758, 0.0], [0.0, 0.0, 11.51]], "symbols": ["Si", "Si", "Ge", "Ge", "Ge", "Ge", "Ge", "Ge", "Ge", "Ge", "Ge", "Ge", "Ge", "Ge", "Ge", "Ge", "Ge", "Ge", "Ge", "Si", "Ge", "Ge", "Ge", "Si", "Ge", "Ge", "Ge", "Ge", "Ge", "Ge", "Ge", "Ge"], "positions_A": [[0.0, 0.0, 0.719], [1.94, 0.0, 2.158], [1.94, 1.94, 3.597], [0.0, 1.94, 5.036], [0.0, 0.0, 6.474], [1.94, 0.0, 7.913], [1.94, 1.94, 9.352], [0.0, 1.94, 10.79], [0.0, 3.879, 0.719], [1.94, 3.879, 2.158], [1.94, 5.819, 3.597], [0.0, 5.819, 5.036], [0.0, 3.879, 6.474], [1.94, 3.879, 7.913], [1.94, 5.819, 9.352], [0.0, 5.819, 10.79], [3.879, 0.0, 0.719], [5.819, 0.0, 2.158], [5.819, 1.94, 3.597], [3.879, 1.94, 5.036], [3.879, 0.0, 6.474], [5.819, 0.0, 7.913], [5.819, 1.94, 9.352], [3.879, 1.94, 10.79], [3.879, 3.879, 0.719], [5.819, 3.879, 2.158], [5.819, 5.819, 3.597], [3.879, 5.819, 5.036], [3.879, 3.879, 6.474], [5.819, 3.879, 7.913], [5.819, 5.819, 9.352], [3.879, 5.819, 10.79]]}, "structure_after_relaxing": {"cell_A": [[7.758, 0.0, 0.0], [0.0, 7.758, 0.0], [0.0, 0.0, 11.437]], "symbols": ["Si", "Si", "Ge", "Ge", "Ge", "Ge", "Ge", "Ge", "Ge", "Ge", "Ge", "Ge", "Ge", "Ge", "Ge", "Ge", "Ge", "Ge", "Ge", "Si", "Ge", "Ge", "Ge", "Si", "Ge", "Ge", "Ge", "Ge", "Ge", "Ge", "Ge", "Ge"], "positions_A": [[0.025, 0.006, 0.743], [1.923, 0.009, 2.123], [1.962, 1.909, 3.568], [0.004, 1.936, 4.997], [0.0, 0.005, 6.439], [1.948, 0.008, 7.864], [1.962, 1.936, 9.322], [0.004, 1.909, 10.751], [0.0, 3.876, 0.721], [1.948, 3.871, 2.145], [1.94, 5.85, 3.538], [0.005, 5.822, 4.997], [0.004, 3.875, 6.434], [1.944, 3.871, 7.869], [1.94, 5.822, 9.293], [0.005, 5.85, 10.751], [3.853, 0.026, 0.715], [5.837, 0.008, 2.123], [5.795, 1.934, 3.59], [3.874, 1.931, 4.991], [3.879, 0.027, 6.412], [5.811, 0.009, 7.863], [5.797, 1.932, 9.327], [3.876, 1.934, 10.728], [3.879, 3.852, 0.692], [5.811, 3.871, 2.145], [5.817, 5.824, 3.563], [3.874, 5.827, 4.993], [3.875, 3.852, 6.405], [5.815, 3.871, 7.868], [5.82, 5.826, 9.298], [3.876, 5.823, 10.728]]}}, "superlattice_before_relaxing": {"cell_A": [[7.758, 0.0, 0.0], [0.0, 7.758, 0.0], [0.0, 0.0, 33.585]], "symbols": ["Si", "Si", "Si", "Ge", "Ge", "Si", "Si", "Si", "Si", "Si", "Si", "Si", "Ge", "Si", "Ge", "Si", "Si", "Si", "Si", "Si", "Ge", "Si", "Si", "Si", "Si", "Ge", "Ge", "Si", "Si", "Ge", "Si", "Si", "Si", "Si", "Si", "Ge", "Si", "Si", "Si", "Si", "Si", "Si", "Si", "Si", "Si", "Ge", "Ge", "Si", "Si", "Si", "Ge", "Ge", "Ge", "Ge", "Ge", "Ge", "Ge", "Ge", "Ge", "Ge", "Ge", "Ge", "Ge", "Ge", "Ge", "Ge", "Ge", "Si", "Ge", "Ge", "Ge", "Si", "Ge", "Ge", "Ge", "Ge", "Ge", "Ge", "Ge", "Ge", "Si", "Si", "Ge", "Ge", "Ge", "Ge", "Ge", "Ge", "Ge", "Ge", "Ge", "Si", "Ge", "Ge", "Ge", "Ge"], "positions_A": [[0.004, 0.008, 0.691], [1.947, 7.756, 2.044], [1.967, 1.939, 3.381], [0.002, 1.931, 4.744], [0.004, 7.74, 6.189], [1.944, 0.024, 7.559], [1.944, 1.939, 8.907], [0.011, 1.937, 10.267], [0.024, 3.873, 0.664], [1.943, 3.882, 2.037], [1.944, 5.82, 3.403], [0.031, 5.826, 4.774], [0.025, 3.896, 6.16], [1.967, 3.855, 7.538], [1.947, 5.819, 8.914], [7.742, 5.822, 10.293], [3.875, 0.003, 0.685], [5.811, 0.023, 2.03], [5.79, 1.919, 3.407], [3.874, 1.955, 4.767], [3.875, 0.006, 6.167], [5.814, 7.755, 7.576], [5.816, 1.92, 8.933], [3.87, 1.933, 10.272], [3.856, 3.877, 0.659], [5.816, 3.854, 2.023], [5.815, 5.84, 3.431], [3.848, 5.802, 4.793], [3.855, 3.872, 6.14], [5.789, 3.883, 7.554], [5.812, 5.839, 8.94], [3.896, 5.826, 10.298], [0.004, 0.008, 11.643], [1.947, 7.756, 12.996], [1.967, 1.939, 14.334], [0.002, 1.931, 15.697], [0.024, 3.873, 11.617], [1.943, 3.882, 12.99], [1.944, 5.82, 14.356], [0.031, 5.826, 15.727], [3.875, 0.003, 11.638], [5.811, 0.023, 12.983], [5.79, 1.919, 14.359], [3.874, 1.955, 15.719], [3.856, 3.877, 11.612], [5.816, 3.854, 12.975], [5.815, 5.84, 14.383], [3.848, 5.802, 15.746], [0.025, 0.006, 17.172], [1.923, 0.009, 18.552], [1.962, 1.909, 19.997], [0.004, 1.936, 21.425], [0.0, 0.005, 22.868], [1.948, 0.008, 24.293], [1.962, 1.936, 25.751], [0.004, 1.909, 27.18], [0.0, 3.876, 17.149], [1.948, 3.871, 18.574], [1.94, 5.85, 19.967], [0.005, 5.822, 21.426], [0.004, 3.875, 22.863], [1.944, 3.871, 24.298], [1.94, 5.822, 25.721], [0.005, 5.85, 27.18], [3.853, 0.026, 17.144], [5.837, 0.008, 18.551], [5.795, 1.934, 20.019], [3.874, 1.931, 21.42], [3.879, 0.027, 22.84], [5.811, 0.009, 24.292], [5.797, 1.932, 25.756], [3.876, 1.934, 27.157], [3.879, 3.852, 17.121], [5.811, 3.871, 18.574], [5.817, 5.824, 19.992], [3.874, 5.827, 21.422], [3.875, 3.852, 22.834], [5.815, 3.871, 24.297], [5.82, 5.826, 25.727], [3.876, 5.823, 27.157], [0.025, 0.006, 28.609], [1.923, 0.009, 29.989], [1.962, 1.909, 31.434], [0.004, 1.936, 32.863], [0.0, 3.876, 28.587], [1.948, 3.871, 30.011], [1.94, 5.85, 31.404], [0.005, 5.822, 32.863], [3.853, 0.026, 28.581], [5.837, 0.008, 29.989], [5.795, 1.934, 31.456], [3.874, 1.931, 32.857], [3.879, 3.852, 28.558], [5.811, 3.871, 30.011], [5.817, 5.824, 31.429], [3.874, 5.827, 32.859]]}, "superlattice_after_relaxing": {"cell_A": [[7.758, 0.0, 0.0], [0.0, 7.758, 0.0], [0.0, 0.0, 33.585]], "symbols": ["Si", "Si", "Si", "Ge", "Ge", "Si", "Si", "Si", "Si", "Si", "Si", "Si", "Ge", "Si", "Ge", "Si", "Si", "Si", "Si", "Si", "Ge", "Si", "Si", "Si", "Si", "Ge", "Ge", "Si", "Si", "Ge", "Si", "Si", "Si", "Si", "Si", "Ge", "Si", "Si", "Si", "Si", "Si", "Si", "Si", "Si", "Si", "Ge", "Ge", "Si", "Si", "Si", "Ge", "Ge", "Ge", "Ge", "Ge", "Ge", "Ge", "Ge", "Ge", "Ge", "Ge", "Ge", "Ge", "Ge", "Ge", "Ge", "Ge", "Si", "Ge", "Ge", "Ge", "Si", "Ge", "Ge", "Ge", "Ge", "Ge", "Ge", "Ge", "Ge", "Si", "Si", "Ge", "Ge", "Ge", "Ge", "Ge", "Ge", "Ge", "Ge", "Ge", "Si", "Ge", "Ge", "Ge", "Ge"], "positions_A": [[0.004, 0.002, 0.717], [1.954, 7.758, 2.047], [1.97, 1.939, 3.386], [-0.0, 1.933, 4.741], [0.002, 7.739, 6.189], [1.945, 0.025, 7.562], [1.945, 1.942, 8.911], [0.011, 1.94, 10.267], [0.038, 3.878, 0.675], [1.951, 3.88, 2.041], [1.952, 5.82, 3.403], [0.031, 5.825, 4.766], [0.025, 3.898, 6.159], [1.969, 3.854, 7.538], [1.949, 5.817, 8.917], [7.742, 5.82, 10.294], [3.873, 0.023, 0.676], [5.803, 0.021, 2.03], [5.786, 1.924, 3.397], [3.877, 1.957, 4.767], [3.878, 0.007, 6.17], [5.814, 7.755, 7.581], [5.815, 1.921, 8.937], [3.871, 1.936, 10.281], [3.839, 3.858, 0.632], [5.807, 3.856, 1.999], [5.806, 5.835, 3.426], [3.848, 5.801, 4.799], [3.855, 3.871, 6.142], [5.789, 3.883, 7.557], [5.811, 5.838, 8.945], [3.898, 5.824, 10.307], [0.006, 0.009, 11.633], [1.94, 7.755, 12.992], [1.958, 1.936, 14.331], [0.013, 1.901, 15.729], [0.021, 3.873, 11.621], [1.936, 3.884, 12.995], [1.932, 5.824, 14.357], [0.037, 5.853, 15.762], [3.874, 0.004, 11.642], [5.82, 0.026, 12.973], [5.801, 1.902, 14.372], [3.867, 1.927, 15.702], [3.859, 3.877, 11.63], [5.823, 3.854, 12.999], [5.828, 5.86, 14.391], [3.845, 5.83, 15.722], [0.038, -0.016, 17.158], [1.924, 0.005, 18.55], [1.964, 1.91, 19.983], [-0.0, 1.936, 21.408], [-0.001, 0.007, 22.86], [1.948, 0.01, 24.288], [1.963, 1.936, 25.753], [0.003, 1.91, 27.184], [0.006, 3.894, 17.123], [1.95, 3.872, 18.557], [1.94, 5.847, 19.961], [0.003, 5.821, 21.418], [0.002, 3.872, 22.855], [1.944, 3.869, 24.294], [1.94, 5.822, 25.721], [0.003, 5.85, 27.184], [3.837, 0.002, 17.122], [5.834, -0.001, 18.523], [5.792, 1.934, 19.989], [3.878, 1.932, 21.405], [3.88, 0.029, 22.831], [5.81, 0.01, 24.289], [5.796, 1.933, 25.758], [3.877, 1.935, 27.162], [3.873, 3.876, 17.085], [5.808, 3.878, 18.544], [5.817, 5.822, 19.978], [3.875, 5.825, 21.413], [3.877, 3.849, 22.826], [5.814, 3.87, 24.295], [5.819, 5.826, 25.726], [3.878, 5.822, 27.162], [0.021, 0.006, 28.613], [1.92, 0.009, 29.985], [1.958, 1.898, 31.436], [0.016, 1.928, 32.894], [-0.001, 3.875, 28.597], [1.946, 3.872, 30.026], [1.937, 5.861, 31.409], [0.011, 5.831, 32.888], [3.856, 0.028, 28.587], [5.838, 0.01, 30.004], [5.797, 1.932, 31.484], [3.861, 1.924, 32.875], [3.879, 3.851, 28.57], [5.812, 3.869, 30.031], [5.82, 5.825, 31.447], [3.867, 5.836, 32.871]]}, "run_times": ["r²SCAN+rVV10 relaxation of a strained layer in VASP, 2 runs (32 atoms): 1,095 to 1,352 s each on 16 vCPUs (AMD EPYC, Intel Xeon).", "r²SCAN and HSE06 levels of a strained layer in VASP, 2 runs (32 atoms): 1,542 to 2,584 s each on 16 vCPUs (AMD EPYC).", "r²SCAN levels of a strained layer, without and with spin–orbit coupling, in VASP, 2 runs (32 atoms): 342 to 1,001 s each on 16 vCPUs (AMD EPYC, Intel Xeon).", "r²SCAN relaxation of the superlattice in VASP (96 atoms): 1,266 s on 60 vCPUs (AMD EPYC)."]}